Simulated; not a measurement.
{"film": "amorphous In–Ga–Zn oxide (In:Ga:Zn = 1:3:6)", "defect": "two H in an oxygen vacancy", "method": "Plane-wave PAW DFT in VASP 6.6.1, with the potentials In_d, Ga_d_GW, Zn, O and H, at 450 eV, in a periodic amorphous cell of about 72 metal atoms, made self-consistent at the one k-point (¼, ¼, ¼). Each run begins with a rough one in PBEsol, which in a charged cell gives a BRMIX warning, as it starts from neutral atoms. Every run is a single point at a structure that r²SCAN relaxed in our DFT code, in a cell that a learned potential had quenched. A defect's structure is a minimum from a search about one site. It needn't be the lowest there, nor its charge the stable one. The cell has one defect for about 100 O, and a uniform background cancels any charge. Its O are matched to the perfect film's by the least movement, which also names any vacant site, and a distance from the defect is from the nearest of that site and its H. r²SCAN and LAK are meta-GGAs, and HSE06 is a screened hybrid. A quadrupole coupling, as NMR sees it, is C_Q = eQV_zz/h, where V_zz is the largest principal value in size of the electric field gradient at the nucleus, with the atoms at rest and no spin. η is that tensor's asymmetry, from 0 to 1, and near 1 the sign of C_Q means little. Q is 2.85783 for ²H, −25.58 for ¹⁷O, 772 for ¹¹⁵In, 107 for ⁷¹Ga and 122 for ⁶⁷Zn, in mb (Pyykkö, Mol. Phys. 116, 1328, 2018), the last good to 8%. The cores are frozen, so their polarisation is left out. The atoms described are any H, any hydroxyl's O, the nearest metal to any H on metal and, where electrons are trapped, the nearby metal or pair of metals whose spheres gain most s electrons in r²SCAN. Beside an H, those must also match the metals that hold the electrons in our DFT code. If that leaves no O or no metal, the most changed one is added, which is that within 4 Å whose 1s level the defect moves most, up or down. In, Ga and Zn count as bonded to O within 2.65, 2.35 and 2.5 Å, and to H within 2.45, 2.2 and 2.25, and H to O within 1.3.", "film's_making": "The film is modelled by 8 cubic, periodic and stoichiometric cells of 154 atoms, with no surface and no hydrogen of their own. A learned potential cooled each from a melt, at 10 K/ps from 1,900 to 700 K, at no pressure. r²SCAN relaxed the cells to zero pressure, though a cube keeps a shear stress of about 1 GPa, and aged them: it put a vacancy (neutral, and +2) or a proton at each O, or a hydride beside each metal atom, relaxed, undid that and relaxed again, and kept any form that was over 0.04 eV lower with no O–O or metal–metal bond. A wider search can still find lower ones. A sputtered or ALD film isn't made so, and its structure may differ.", "known_errors": "Against PySCF's r²SCAN with all electrons in 11 small molecules, the gradients at In, Ga and Zn were on average 10 to 12% too small with the usual potentials, and 2 to 4% with semicore ones, which free the next s and p shells. With either they were about 4% too small at O, and 3% too large at H. In four cells of amorphous InGaZnO₄, semicore potentials raised In's by 10%, Ga's by 9% and Zn's by 4%. No value here is corrected for that. In five defects' cells with the usual potentials, a cutoff of 600 eV or four k-points moved an element's in r²SCAN by under 1% on average. No larger cell was tried, and no second code has repeated a film.", "lab_check": "Against seven measured couplings of Zn, Ga and O in crystalline oxides and hydroxides, r²SCAN's median miss was 20%, which misses our bar of 15%, LAK's 20% and HSE06's 18%. r²SCAN's were 20 to 26% too small at three Ga, 43% at the one Zn, and up to 17% too large at three O. With semicore potentials, which we tried afterwards, its median miss was 18%. We found none at In or H, or in a film.", "series": "Quadrupole couplings: pairs of H in oxygen vacancies in amorphous In–Ga–Zn oxide (In:Ga:Zn = 1:3:6)", "cell": {"name": "cell 1, site 139", "atoms_with_no_defect": "In7 Ga21 Zn42 O84", "side_Å": 12.53, "film's_density_g/cm³": 5.44}, "charge": "+2", "hydrogen_is": "one H on metal and a hydroxyl", "metals_about_the_vacant_site_in_the_perfect_film": "InGaZn", "atoms_within_4_Å_of_the_defect_or_described_below,_by_their_numbers_in_this_cell,_xyz_in_Å": "the vacant site: -0.57 -1.30 1.76; H 153: 0.00 0.00 0.00; H 154: -0.09 -0.79 1.50; O 87: -0.09 0.65 -0.72; Ga 9: 1.35 -0.45 2.04; Ga 16: -1.85 1.47 -0.03; Zn 28: 1.24 2.07 0.01; O 125: -2.41 -0.32 -0.14; Zn 51: -1.27 -3.68 1.81; In 6: -1.42 -0.88 -1.92; In 2: -2.74 -1.00 3.31; O 145: 0.17 -3.66 2.97; O 142: 1.34 -0.12 3.83; O 95: 2.64 -1.62 1.43; O 132: -0.99 2.34 1.36; O 119: 2.22 1.13 1.46; O 121: -2.87 -3.02 2.71; O 106: -0.76 -2.78 -1.56; O 104: -1.57 -1.64 4.87; Zn 37: -0.36 -0.08 4.82; O 81: -1.99 0.93 3.80; O 112: 2.29 2.07 -1.62; Zn 66: -0.11 -3.08 4.80; O 96: -2.39 2.40 -1.50; Ga 12: 3.24 -2.07 -0.28; O 100: -0.87 -0.25 -3.80; Ga 18: -2.37 2.27 2.56; O 115: -4.41 -0.56 2.34; O 83: -2.19 -4.67 0.47", "nuclei": [{"nucleus": "²H of atom 153", "is": "a hydroxyl's H", "neighbours_(and_how_many_O_each_metal_has)": "nearest O at 0.976 and 2.44 Å; its O has Ga at 2.06 Å (5 O), Zn at 2.07 Å (4 O), In at 2.36 Å (5 O); H at 1.70 Å", "C_Q_MHz": {"r²SCAN": 0.267, "LAK": 0.266, "HSE06": 0.27}, "η": {"r²SCAN": 0.04, "LAK": 0.05, "HSE06": 0.04}}, {"nucleus": "²H of atom 154", "is": "an H on metal", "neighbours_(and_how_many_O_each_metal_has)": "Ga at 1.57 Å (3 O); nearest O at 2.65 and 2.81 Å; H at 1.70 Å", "C_Q_MHz": {"r²SCAN": 0.069, "LAK": 0.072, "HSE06": 0.07}, "η": {"r²SCAN": 0.18, "LAK": 0.18, "HSE06": 0.19}}, {"nucleus": "¹⁷O of atom 87", "is": "a hydroxyl's O", "neighbours_(and_how_many_O_each_metal_has)": "Ga at 2.06 Å (5 O), Zn at 2.07 Å (4 O), In at 2.36 Å (5 O); H at 0.976 Å", "from_the_defect_Å": 0.98, "in_the_perfect_film": "Ga at 1.86 Å (4 O), Zn at 1.95 Å (4 O), In at 2.15 Å (5 O)", "moved_from_there_Å": 0.57, "in_the_perfect_film_in_r²SCAN": {"C_Q_MHz": 4.05, "η": 0.78}, "C_Q_MHz": {"r²SCAN": -5.58, "LAK": -5.87, "HSE06": -5.59}, "η": {"r²SCAN": 0.54, "LAK": 0.47, "HSE06": 0.55}}, {"nucleus": "⁷¹Ga of atom 9", "is": "the nearest metal to an H on metal", "neighbours": "O at 1.83, 1.85 and 1.90 Å; H at 1.57 Å; nearest metal Zn at 3.05 Å", "from_the_defect_Å": 1.57, "in_the_perfect_film": "O at 1.83, 1.84, 1.89 and 1.92 Å; nearest metal Zn at 2.96 Å", "moved_from_there_Å": 0.37, "in_the_perfect_film_in_r²SCAN": {"C_Q_MHz": 20.9, "η": 0.89}, "C_Q_MHz": {"r²SCAN": 20.5, "LAK": 20.2, "HSE06": 20.9}, "η": {"r²SCAN": 0.88, "LAK": 0.86, "HSE06": 0.87}}], "other_atoms_within_4_Å": {"columns": "the atom (and its neighbours), its distance from the defect in Å, C_Q in MHz in the perfect film in r²SCAN, the same here in r²SCAN, LAK and HSE06, and η here in r²SCAN", "rows": ["Ga 16 (5 O, was 4 O) 2.36 12.4 26.2 26.7 27.2 0.26", "Zn 28 (4 O) 2.41 -14.7 19.6 19.8 20.1 0.90", "O 125 (InGaZn) 2.44 4.53 4.32 4.10 4.50 0.68", "Zn 51 (3 O, was 4 O) 2.49 22.3 47.8 48.3 48.9 0.61", "In 6 (5 O) 2.55 240 231 229 247 0.57", "In 2 (4 O, was 5 O) 2.69 -197 639 628 672 0.42", "O 145 (Zn3) 2.76 4.51 4.48 4.20 4.59 0.60", "O 142 (Ga2Zn, was Ga2Zn2) 2.81 -2.02 3.60 3.39 3.78 0.63", "O 95 (Ga2Zn) 2.86 5.14 4.83 4.56 4.96 0.47", "O 132 (Ga2Zn) 2.88 4.99 5.08 4.71 5.31 0.53", "O 119 (GaZn3) 2.89 -2.56 -1.40 -1.39 -1.42 0.43", "O 121 (InGaZn, was InGaZn2) 3.04 -3.76 4.29 4.12 4.42 0.82", "O 106 (InGaZn) 3.27 5.11 5.08 4.69 5.29 0.42", "O 104 (InZn3) 3.29 -1.93 2.42 2.26 2.53 0.64", "Zn 37 (5 O) 3.30 22.8 22.3 22.7 22.7 0.22", "O 81 (In2GaZn) 3.34 5.38 4.43 4.07 4.70 0.28", "O 112 (Ga2Zn) 3.49 4.90 5.42 5.02 5.62 0.70", "Zn 66 (4 O) 3.56 23.8 22.0 22.3 22.3 0.56", "O 96 (GaZn2, was GaZn3) 3.70 3.47 4.29 3.99 4.46 0.51", "Ga 12 (4 O) 3.86 -15.9 -18.4 -18.4 -19.3 0.46", "O 100 (InGaZn) 3.91 5.73 6.17 5.70 6.40 0.36", "Ga 18 (4 O) 3.95 24.0 22.3 22.3 23.1 0.89", "O 115 (In2Zn) 3.96 4.59 4.92 4.54 5.17 0.88", "O 83 (GaZn3) 3.96 -1.27 -1.35 -1.39 -1.31 0.71"]}, "run_times": ["r²SCAN ground state, with core levels and field gradients, in VASP, 2 runs (154 to 155 atoms): 414 to 416 s each on 16 vCPUs (Intel Xeon).", "LAK ground state, with core levels and field gradients, in VASP (155 atoms): 708 s on 16 vCPUs (Intel Xeon).", "HSE06 ground state, with core levels and field gradients, in VASP (155 atoms): 3,489 s on 16 vCPUs (Intel Xeon)."]}